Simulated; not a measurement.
{"formula": "Be(H2PO2)2", "space_group": "P4_12_12", "property": "point defect", "of": {"defect": "Be vacancy"}, "method": {"name": "r²SCAN+rVV10 supercell at one k-point, searched from several starting structures in PBEsol, corrected for its size, and set against HSE06's band edges", "program": "VASP 6.6.1, with our DFT code for the band edges and the permittivity, and pydefect 0.10.1 for the correction"}, "notes": ["Charges from +2 to −2 were calculated, in a supercell of 176 atoms whose images lie 10.0 Å apart. There, at one mean-value k-point, away from Γ, VASP relaxed 38 defect structures with PBEsol, and then, with r²SCAN+rVV10, the best at each charge that the defect held. A relaxation stops, often at its first step in the second functional, once it is predicted to gain under 4 meV more in the first or 8 meV in the second, and that gain is counted. One that runs out of steps may have up to 50 meV left. The size correction (after Kumagai and Oba) uses a static permittivity of 3.9 to 4.2 by axis.", "Only the nearest neighbours are listed, so longer bonds may be left out.", "The remaining notes are on the crystal's structure and ground state.", "The gap in r²SCAN+rVV10 is typically 20 to 30% too narrow, by our tests."], "caution": "Some of these results are doubtful; see the notes after them.", "values": {"stable_charges": null, "transition_levels": null, "formation_energy_with_fermi_level_at_valence_band_top_eV": null, "formation_energy_with_fermi_level_in_mid_gap_eV": null}, "structure": {"cell": {"a": 4.998, "c": 19.024}, "sites": [["Be", "4a", 0.01, 0.01, 0], ["H", "8b", 0.0075, 0.1623, 0.1851], ["H", "8b", 0.018, 0.4378, 0.3543], ["P", "8b", 0.0036, 0.4411, 0.1752], ["O", "8b", 0.0565, 0.2197, 0.9362], ["O", "8b", 0.0617, 0.7113, 0.9715]], "relaxed_in": "r²SCAN+rVV10", "starting_structure": "a measured one from the Crystallography Open Database"}, "ground_state": {"method": "r²SCAN+rVV10", "program": "our DFT code", "energy_above_hull_meV_per_atom": 32, "magnetic_order": "none"}, "notes_on_the_results": {"notes": ["The band edges are HSE06's, by our DFT code, 7.5 eV apart. Aligned by the mean electrostatic potential, HSE06's valence-band top lies 0.71 eV below r²SCAN+rVV10's, and its conduction-band bottom 0.39 eV above r²SCAN+rVV10's, whose gap is 6.42 eV with the supercell's settings. Unless it is said below, a deep level stays put while those edges move, so its depth changes by that edge's shift.", "The defect's levels aren't settled, since at a charge of +2, 0 and −1 a run didn't finish or didn't settle.", "The study goes on without counting those runs of the defect, so none of the numbers below is settled. As the Fermi level rises through the gap, the defect's charge goes from 0 to −2. (0/−2) lies 4.83 eV above the valence-band top and 2.69 eV below the conduction-band bottom. It takes more than one electron at once (negative U), and there the charge −1 lies 1.00 eV higher.", "At a charge of −2, one H atom nearby moves 2.2 Å towards the site, and then has 1 P at 1.40 Å, while one other H atom moves 1.6 Å. At a charge of 0, one H atom nearby moves 3.5 Å, into the empty site, and then has 2 O at 1.11 to 1.33 Å, while one other H atom moves 2.1 Å.", "Formation energy, not settled: 1.44 eV with the Fermi level in mid-gap (1.44 eV at the valence-band top and −3.94 eV at the conduction-band bottom), with a chemical potential, counted from the element at 0 K, of −3.28 eV for Be, in equilibrium with solid PH₃ from our own calculations, solid BeP₂O₆ from the Materials Project, solid Be₃(PO₄)₂·2H₂O from the Materials Project and solid P₁₅H (structure by analogy). By these energies the crystal can't form from H₂ and O₂ at 1000 K and 1 bar (−0.71 eV for H and −1.10 eV for O), so, of the growths that its competing phases allow, the one that needs the least of those gases is taken, whether or not it is the best. Where the energy is below zero, the defect would form until it had moved the Fermi level. These energies put the crystal 32 meV per atom above its competing phases of other formulas, so it is taken as level with them, which narrows the chemical potentials' range or fixes them.", "At a charge of +2, 0 and −1 at least one starting structure didn't settle, or rearranged the whole cell, and is left out. At a charge of 0 or above, the vacancy's holes can bond the anions around it in many ways. So further starting structures brought those anions together, or moved one towards the empty site. The most promising new structures, if any, were also relaxed in r²SCAN+rVV10, and count where it finds them clearly lower. A still lower one isn't ruled out. Not every starting structure settled in the search for a distortion that traps a hole at a charge of −2, so a lower state at a charge of −1 may have been missed.", "These further numbers aren't settled. A state at a charge of +1 isn't counted, since a carrier is too loosely held for this method to be trusted on its energy. If it is counted, then by r²SCAN+rVV10's own states, at +2, +1, 0, −1 and −2, (+1/0) lies 0.05 eV above the valence-band top. A carrier in a wide orbital is counted from its band edge there, and moves with it from r²SCAN to HSE06. The energy of so spread a hole depends on the cell. At its one k-point, the perfect crystal's highest filled level lies 0.03 eV below the valence-band top. At a charge of −1 the search for a trapped hole found one that is bound by 4.43 eV, but its level reached the gap's other edge, where this method can't follow it. The distortion that traps the hole costs 2.82 eV, so that its light would peak at 0.27 eV.", "The remaining notes are on the crystal's structure and ground state.", "Its volume ends 6% smaller than in the measured structure from which it began. The calculation leaves out thermal and zero-point expansion."], "on_the_method": {"known_error": "This sort of defect wasn't checked systematically, but donors' levels deeper than 0.1 eV were 0.4 eV from measured ones on average, and anion vacancies' 0.6 eV; formation energies were 0.5 eV off for Schottky and Frenkel pairs, nearly all in halides, and a like calculation of neutral oxygen vacancies was 0.8 eV off."}}, "run_times": {"this_property": ["Our DFT code, r²SCAN single point (44 atoms, 32 k-points): 18 s on 4 vCPUs (AMD EPYC).", "Our DFT code, r²SCAN single point (44 atoms, 98 k-points): 16 s on 16 vCPUs (AMD EPYC).", "Our DFT code, r²SCAN single point with band energies (44 atoms, 32 k-points, bands at 26 k-points): 21 s on 16 vCPUs (AMD EPYC).", "Our DFT code, r²SCAN single point with band energies (44 atoms, 32 k-points, bands at 3 k-points): 21 s on 4 vCPUs (AMD EPYC).", "Our DFT code, HSE06 single point (44 atoms, 16 k-points): 65 s on 16 vCPUs (Intel Xeon).", "Our DFT code, r²SCAN single point with band energies (44 atoms, 36 k-points, bands at 4 k-points): 23 s on 4 vCPUs (Intel Xeon).", "Our DFT code, r²SCAN DFPT Γ-point phonons, permittivity and Born charges with their ground state (44 atoms, 32 k-points, further k-points of its own for the field's response): 2.6 min on 16 vCPUs (Intel Xeon).", "pydefect, finite-size charge corrections, 26 runs: 2 to 12 s each on 4 vCPUs, summing to 1.8 min.", "Its runs, timed or not, include those on the perfect crystal, and any on an element, but not those behind its hull of competing phases."]}}